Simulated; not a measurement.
{"formula": "LuBr2Cl", "space_group": "C2/m", "property": "Bader charges", "method": {"name": "r²SCAN+rVV10, with Bader's analysis of the density", "program": "our DFT code", "known_error": "In our tests on over 100 crystals, our DFT code's and VASP's mean charges of an element differed by 0.01 e in the median, and by about 0.3 e at most, in perchlorates, where our DFT code's match a calculation with all the electrons."}, "notes": ["A Bader charge is not an oxidation state: in a salt it's usually smaller, and in an alloy it also counts how the atoms share the space.", "Our own script averages the atoms' charges, and gives any maximum of the density on a bond between two like atoms of a non-metal or metalloid to those atoms.", "The remaining notes are on the crystal's structure and ground state.", "The gap of a halide in r²SCAN+rVV10 is typically 25 to 35% too narrow, by our tests."], "structure": {"cell": {"a": 6.908, "b": 11.628, "c": 6.676, "beta": 109.54}, "sites": [["Lu", "4g", 0, 0.1647, 0], ["Br", "8j", 0.2454, 0.172, 0.7523], ["Cl", "4i", 0.2109, 0, 0.2329]], "relaxed_in": "r²SCAN+rVV10", "starting_structure": "a calculated one, made by putting other elements into a structure from the Materials Project or the Crystallography Open Database and relaxing it with the learned potential PET-OMat"}, "values": {"mean_charges_e": {"Lu": 2.07, "Br": -0.68, "Cl": -0.72}, "mean_basin_volumes_Å3": {"Lu": 13.7, "Br": 38.4, "Cl": 33.3}}, "ground_state": {"method": "r²SCAN+rVV10", "program": "our DFT code", "energy_above_hull_meV_per_atom": 4, "magnetic_order": "none"}, "notes_on_the_results": {"notes": ["The basins leave out 2% of the cell, where the density is under 0.001 electrons per bohr³."]}, "run_times": {"this_property": ["Our DFT code, r²SCAN+rVV10 single point with Bader charges (8 atoms, 180 k-points): 31 s on 4 vCPUs (Intel Xeon)."]}}